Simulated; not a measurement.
{"formula": "CaAl2SiO6", "space_group": "Cc", "property": "point defect", "of": {"defect": "Ce on Ca's site"}, "method": {"name": "HSE06 supercell at one k-point, with the atoms held where r²SCAN left them after a search in PBEsol, and corrected for its size", "program": "VASP 6.6.1, with our DFT code for the band gap and the permittivities, and pydefect 0.10.1 for the correction", "known_error": "Levels of a 4f shell weren't checked against measurement, but in r²SCAN Eu's lay 1.1 and 2.9 eV nearer the valence band, in two crystals, than an empirical model of spectra puts them."}, "notes": ["Charges from +2 to 0 were calculated, in a supercell of 80 atoms whose images lie 9.6 Å apart. There, at one mean-value k-point, away from Γ, VASP relaxed eleven defect structures with PBEsol, and then, with r²SCAN, the best at each charge that the defect held. A relaxation stops, often at its first step in the second functional, once it is predicted to gain under 4 meV more in the first or 8 meV in the second, and that gain is counted. One that runs out of steps may have up to 50 meV left. The size correction (after Kumagai and Oba) uses a static permittivity of 8.5 to 9.5 by axis.", "Each charge's spin was chosen at a k-point that splits degenerate levels, and in PBEsol unless another came close there, so a higher one may be the true one. Only the nearest neighbours are listed, so longer bonds may be left out.", "The remaining notes are on the crystal's structure and ground state.", "The gap in r²SCAN is typically 20 to 30% too narrow, by our tests."], "caution": "Some of these results are doubtful; see the notes after them.", "values": {"host_band_gap_eV": 6.64, "stable_charges": [2, 1, 0], "further_charges_may_be_stable": true, "transition_levels": [{"charges": "+2/+1", "above_valence_band_eV": 1.49, "below_conduction_band_eV": 5.15}, {"charges": "+1/0", "above_valence_band_eV": 6.03, "below_conduction_band_eV": 0.62}]}, "structure": {"cell": {"a": 9.631, "b": 8.631, "c": 5.268, "beta": 105.91}, "sites": [["Ca", "4a", 0, 0.1866, 0], ["Al", "4a", 0.0081, 0.4107, 0.5208], ["Al", "4a", 0.2972, 0.402, 0.9695], ["Si", "4a", 0.2223, 0.0963, 0.5418], ["O", "4a", 0.1065, 0.4266, 0.8833], ["O", "4a", 0.1402, 0.2576, 0.4626], ["O", "4a", 0.1626, 0.0111, 0.7714], ["O", "4a", 0.3737, 0.4742, 0.7329], ["O", "4a", 0.3719, 0.2226, 0.0802], ["O", "4a", 0.3973, 0.0898, 0.634]], "relaxed_in": "r²SCAN", "starting_structure": "a calculated one from the Materials Project"}, "ground_state": {"method": "r²SCAN", "program": "our DFT code", "energy_above_hull_meV_per_atom": 56, "magnetic_order": "none"}, "notes_on_the_results": {"notes": ["VASP then ran HSE06 on three of the defect's structures and on the perfect cell, with the atoms held. Those are the states that were stable in r²SCAN or might become so, with any other spin that lay lowest in PBEsol but that neither of the two could hold, and the hybrid hasn't tested any other charge. The valence-band top is the perfect cell's highest level, moved by r²SCAN's step from its k-point to the true top, and the gap of 6.6 eV is HSE06's by our DFT code.", "As the Fermi level rises through the gap, the defect's charge goes from +2 to +1, then 0. (+2/+1) lies 1.49 eV above the valence-band top and 5.15 eV below the conduction-band bottom. (+1/0) lies 6.03 eV above the valence-band top and 0.62 eV below the conduction-band bottom. No negative state was found to be stable in the gap.", "Counting from the valence-band top, the study from r²SCAN's energies, in the same gap, has (+2/+1) at 2.20 eV; (+1/0) at 5.75 eV.", "At a charge of +2, it has 8 O at 2.23 to 2.65 Å, where Ca had 8 O at 2.35 to 2.69 Å. At a charge of +1, with one unpaired electron and 99% of the atoms' spin on one Ce, it has 8 O at 2.35 to 2.64 Å, where Ca had 8 O at 2.35 to 2.69 Å. At a charge of 0, with two unpaired electrons and 78% of the atoms' spin on one Ce, it has 8 O at 2.40 to 2.79 Å, where Ca had 8 O at 2.35 to 2.69 Å.", "Where Ce has a partly filled d or f shell, its levels are less sure, since its structures and spins come from semilocal functionals, and a hybrid too can misplace such a shell. Spin–orbit coupling is left out, though it is strong in the f shell of Ce. No run was made at a negative charge, since the search stops where PBEsol shows no level of the defect's own for more electrons, so such a state isn't ruled out.", "HSE06 often makes so wide a gap too narrow, by a few tenths of an eV or, in the widest, by over 2 eV, so levels may lie further from one edge or both than is given, and one just inside the true gap may be missed.", "The remaining notes are on the crystal's structure and ground state.", "Another structure of this formula, one from the Materials Project in space group C2, lies 36 meV per atom below the crystal."]}, "run_times": {"this_property": ["Our DFT code, r²SCAN single point (20 atoms, 45 k-points): 17 s on 4 vCPUs (Intel Xeon).", "Our DFT code, HSE06 single point with band energies (20 atoms, 30 k-points, bands at 1 k-point): 30 s on 16 vCPUs (AMD EPYC).", "Our DFT code, r²SCAN single point with band energies (20 atoms, 90 k-points, bands at 4 k-points): 17 s on 4 vCPUs (Intel Xeon).", "Our DFT code, r²SCAN DFPT Γ-point phonons, permittivity and Born charges with their ground state (20 atoms, 45 k-points, further k-points of its own for the field's response): 30 s on 16 vCPUs (AMD EPYC).", "pydefect, finite-size charge corrections, 9 runs: 1 to 3 s each on 4 vCPUs, summing to 20 s.", "Its runs, timed or not, include those on the perfect crystal, and the semilocal search for the defect's structures."]}}